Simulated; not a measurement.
{"material": "amorphous Ti₅₂La₃₆Al₁₂ oxide", "nominal_atomic_percent": {"Al": 4.35, "La": 13.04, "O": 63.77, "Ti": 18.84}, "how_its_cells_were_made": "The learned potential PET-MAD-S 1.6 cooled 6 melts of about 101 atoms (starting temperature 3400 to 3900 K) at 75 to 86 K/ps, with its pressure corrected to DFT's, to 45% of their starting temperature, and then to 300 K in a few ps. VASP, in r²SCAN+rVV10 without spin, then relaxed each glass's atoms and volume at 0 K. Springs kept the hot anions from pairing. So fast a quench leaves more disorder than a real glass has, and the composition may really crystallise or unmix.", "cell": "Number 5 of 6. One cell's values scatter about the glass's.", "atoms_in_the_cell": {"Al": 4, "La": 14, "O": 65, "Ti": 19}, "structure": {"method": "A learned potential's quench, last relaxed in r²SCAN+rVV10 by our DFT code.", "cubic_cell_side_angstrom": 11.169, "positions_angstrom": {"Al": [[8.61, 9.7, 10.26], [10.89, 9.13, 3.63], [6.6, 7.72, 8.96], [5.09, 6.41, 4.05]], "La": [[6.94, 8.77, 5.34], [2.27, 4.83, 9.3], [10.09, 0.53, 1.69], [5.65, 4.23, 8.06], [2.56, 5.76, 1.78], [7.61, 0.94, 6.96], [1.92, 5.08, 5.44], [5.95, 5.94, 0.41], [0.79, 0.51, 9.78], [5.79, 10.93, 2.07], [3.44, 8.45, 10.49], [0.32, 1.01, 5.03], [8.63, 5.34, 4.87], [9.48, 6.29, 8.72]], "O": [[5.83, 1.06, 0.0], [7.7, 1.34, 2.53], [3.69, 3.57, 1.7], [8.14, 9.84, 0.85], [4.82, 1.93, 3.74], [2.34, 7.39, 6.19], [8.86, 7.22, 6.46], [5.69, 7.96, 10.43], [8.64, 2.2, 0.27], [1.55, 1.03, 2.8], [4.0, 0.94, 7.21], [3.87, 10.68, 3.55], [9.22, 8.27, 4.01], [10.24, 7.15, 10.99], [9.64, 1.84, 6.38], [3.65, 5.99, 10.94], [10.81, 8.46, 7.9], [2.75, 1.73, 5.08], [9.2, 4.44, 7.08], [4.12, 6.21, 7.87], [4.41, 4.85, 4.66], [8.93, 4.8, 10.78], [10.26, 10.77, 3.72], [10.98, 4.26, 9.21], [1.65, 7.83, 0.89], [0.82, 3.05, 6.51], [3.02, 8.71, 8.08], [0.76, 5.89, 7.41], [0.17, 5.05, 1.29], [10.35, 9.96, 10.43], [1.15, 10.44, 0.72], [4.86, 6.42, 2.34], [8.2, 8.34, 9.28], [9.12, 4.39, 2.3], [10.39, 8.82, 1.93], [6.3, 3.47, 0.97], [5.82, 8.4, 7.5], [1.5, 7.19, 9.52], [0.13, 2.23, 0.22], [6.99, 2.42, 8.82], [6.93, 5.97, 8.89], [2.31, 6.91, 3.77], [10.4, 2.33, 3.27], [5.99, 11.1, 5.42], [7.0, 3.87, 3.6], [1.38, 0.29, 7.35], [6.7, 6.49, 4.73], [2.88, 10.73, 9.51], [9.91, 2.0, 9.02], [1.98, 2.42, 8.91], [3.33, 3.85, 7.18], [1.73, 3.71, 3.29], [0.37, 8.74, 5.27], [10.9, 5.07, 4.31], [3.26, 9.96, 5.87], [6.82, 9.04, 3.02], [7.87, 11.11, 9.44], [3.61, 1.17, 1.42], [8.78, 10.04, 6.38], [1.54, 9.47, 3.28], [4.4, 3.47, 10.07], [6.31, 3.01, 6.13], [3.89, 9.74, 1.2], [8.13, 6.84, 1.59], [4.48, 7.82, 4.99]], "Ti": [[1.26, 7.59, 7.8], [2.47, 8.48, 4.61], [0.16, 8.6, 0.37], [11.03, 3.96, 2.9], [9.93, 8.66, 6.29], [2.51, 2.25, 7.22], [4.2, 0.33, 5.14], [9.63, 5.77, 0.91], [2.97, 10.64, 7.71], [8.37, 8.52, 2.25], [2.52, 10.62, 1.99], [7.35, 1.46, 10.27], [4.15, 7.7, 6.96], [10.11, 3.16, 10.44], [2.94, 2.22, 2.97], [5.55, 3.39, 4.55], [4.64, 2.6, 0.44], [10.36, 3.14, 7.49], [7.73, 3.03, 2.04]]}}, "density": {"method": "The volume that VASP's r²SCAN+rVV10 gave after the learned potential's quench.", "known_error": "It was 4% from the measured density (root mean square) in 45 oxide glasses and dense films.", "g_per_cm3": 4.77}, "thermal_conductivity": {"method": "Calculated by the harmonic theory of Allen and Feldman, in r²SCAN+rVV10 without spin, by our plane-wave PAW DFT code. That relaxed the cell's atoms again at its volume, to 0.003 eV/Å, and found its force constants by perturbation theory, at 500 eV and Γ. They were interpolated to 4×4×4 wavevectors, with the long-ranged forces of the Born charges. A mode's diffusivity sums its couplings to the others by the heat flux, and we gave that sum's delta function a Gaussian's standard deviation of 1.1 meV, which is four spacings of the lower half of the modes. The modes have Bose–Einstein statistics, and the structure is frozen at every temperature. Anharmonicity, the long free paths of sound waves, any electrons' heat and a film's interfaces are left out.", "known_error": "It usually reads low, and it failed its check on films. For about 55 bulk oxide glasses at room temperature, it gave a median 0.8 of the measured value, and 0.65 to 1.1 for eight in ten. About a quarter of those were measured as diffusivities, which we multiplied by our own heat capacities. For 19 oxide and nitride films the median was 0.8 too, but that range was 0.5 to 1.6, and it predicted the changes between one laboratory's films no better than assuming none. In–Zn and In–Ga–Zn oxides read 0.45 to 0.75, and no oxide of Hf or Zr could be checked. Other temperatures are nearly unchecked, and the cold values can be much lower still, as Si₃N₄'s was at 100 K.", "cautions": ["Some of these results are doubtful; see the notes after them."], "at_300_k_w_per_m_k": 0.783, "along_x_y_and_z_at_300_k_w_per_m_k": [0.762, 0.789, 0.799], "by_temperature_w_per_m_k": {"100 K": 0.391, "150 K": 0.539, "200 K": 0.647, "250 K": 0.726, "300 K": 0.783, "400 K": 0.856, "500 K": 0.898, "600 K": 0.923}, "notes_on_the_results": {"cautions": ["In this cell, some interpolated modes away from Γ are imaginary, and are left out."]}}, "dielectric_response": {"method": "Perturbation theory in r²SCAN+rVV10 by our DFT code, on a shifted 2×2×2 mesh, with the ions' part from the harmonic modes at Γ. One soft mode can dominate that part in a cell.", "known_error": "These weren't themselves checked against measurements. In 356 oxide cells both constants were a median 2% above those of a method in VASP, whose static constant erred by about 25% against measured oxides. That one was 1.6 to 1.8 times too high for five of nine films with much La or Zr, and only 0.4 to 0.6 of the four highest measured constants, those of Nb₂O₅, SrTa₂O₆, LaLuO₃ and a bismuth borate.", "electronic_dielectric_constant": 4.3, "static_dielectric_constant": 18.6, "mean_born_charges_e": {"Al": 2.91, "La": 4.3, "O": -2.39, "Ti": 4.4}}, "run_times": ["r²SCAN+rVV10 relaxation, perturbation theory with a field and Allen–Feldman sums in our DFT code (102 atoms): 656 s on 16 vCPUs (AMD EPYC)."]}